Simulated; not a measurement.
{"formula": "Cu2HgO4", "space_group": "I4_1/a", "property": "point defect", "of": {"defect": "interstitial Cu"}, "method": {"name": "r²SCAN supercell at one k-point, searched from several starting structures in PBEsol, relaxed in VASP, given its energies by single points in our DFT code, corrected for its size, and set against HSE06's band edges", "program": "VASP 6.6.1 for the supercells' structures, with our DFT code for their energies, our DFT code for the band edges and the permittivity, and pydefect 0.10.1 for the correction", "known_error": "This sort of defect wasn't checked systematically, but donors' levels deeper than 0.1 eV were 0.4 eV from measured ones on average, and anion vacancies' 0.6 eV; formation energies were 0.5 eV off for Schottky and Frenkel pairs, nearly all in halides, and a like calculation of neutral oxygen vacancies was 0.8 eV off. All those tests but the oxygen vacancies' had VASP's energies for the supercells, and not our DFT code's. The cells weren't relaxed again in our DFT code, which would usually change the energies only slightly. A capture's relaxation and emission peak are more sensitive to that."}, "notes": ["Charges from +3 to +1 were calculated, in a supercell of 84 atoms whose images lie 10.2 Å apart. There, at one mean-value k-point, away from Γ, VASP relaxed eight defect structures with PBEsol, and then, with r²SCAN, the best at each charge that the defect held. A relaxation stops, often at its first step in the second functional, once it is predicted to gain under 4 meV more in the first or 8 meV in the second, and that gain is counted. One that runs out of steps may have up to 50 meV left. The size correction (after Kumagai and Oba) uses a static permittivity of 14.0 to 18.8 by axis, from our DFT code's perturbation theory with r²SCAN. That functional gives this crystal a direct gap of only 0.51 eV, so the permittivity is a rough one, from a coarse k-mesh that avoids the points of high symmetry.", "Where Cu has a partly filled d or f shell, its levels are less sure, since r²SCAN misplaces such a shell.", "Each charge's spin was chosen at a k-point that splits degenerate levels, and in PBEsol unless another came close there, so a higher one may be the true one. Only its likeliest places were calculated, so a lower one may have been missed. Only the nearest neighbours are listed, so longer bonds may be left out."], "caution": "Some of these results are doubtful; see the notes after them.", "structure": {"origin_choice": 2, "cell": {"a": 5.762, "c": 9.348}, "sites": [["Cu", "8c", 0, 0, 0], ["Hg", "4b", 0, 0.25, 0.625], ["O", "16f", 0.1367, 0.0211, 0.824]], "relaxed_in": "r²SCAN", "starting_structure": "a calculated one, made by putting other elements into a structure from the Materials Project or the Crystallography Open Database and relaxing it with the learned potential PET-OMat"}, "values": {"host_band_gap_eV": 1.61, "stable_charges": [2, 1, 0], "further_charges_may_be_stable": true, "transition_levels": [{"charges": "+2/+1", "above_valence_band_eV": 0.89, "below_conduction_band_eV": 0.71}, {"charges": "+1/0", "above_valence_band_eV": null, "below_conduction_band_eV": null}], "formation_energy_with_fermi_level_at_valence_band_top_eV": {"+2": -0.17, "+1": 0.73, "0": null}, "formation_energy_with_fermi_level_in_mid_gap_eV": 1.44, "growth_for_these_energies": {"chemical_potentials_from_elements_at_0_K_eV": {"Cu": -1.52}, "in_equilibrium_with": ["solid Cu₃O₄ (structure by analogy)", "solid HgO from the Materials Project"]}, "unpaired_electrons": {"+2": 1, "+1": 0}, "capture_of_a_carrier": {"charge_before": 1, "captures": "hole", "zero_phonon_line_eV": 0.89, "relaxation_energy_eV": 0.29, "mean_phonon_energy_meV": null, "huang_rhys_factor": null, "classical_barrier_to_nonradiative_capture_eV": null, "emission_peak_if_radiative_eV": 0.61, "emission_width_at_300_K_eV": 0.29}}, "ground_state": {"method": "r²SCAN", "program": "our DFT code", "energy_above_hull_meV_per_atom": 0, "magnetic_order": "none"}, "notes_on_the_results": {"notes": ["Aligned by the mean electrostatic potential, HSE06's valence-band top lies 0.87 eV below r²SCAN's, and its conduction-band bottom 0.34 eV above r²SCAN's, whose gap is 0.39 eV with the supercell's settings. These values leave out spin–orbit coupling, which narrows the ground state's gap by 0.02 eV. Unless it is said below, a deep level stays put while those edges move, so its depth changes by that edge's shift.", "The formation energies and levels are from single points in our DFT code with r²SCAN, at the same k-point, on the structures that VASP relaxed: the perfect cell's and the defect's at charges of +3, +2 and +1. The elements' energies are our DFT code's too, as the chemical potentials are. The structures, the spins, the orbitals that decide which states count, the band masses and the relaxation that follows a capture are VASP's. So are r²SCAN's own gap and band edges above.", "The level (+1/0) isn't settled: at a charge of 0, no state was found that holds its electron, but with a calculated band mass of 3.9 free-electron masses that would be bound too tightly for a hydrogen-like model. It isn't known whether the defect can turn negative.", "At a charge of +2, with one unpaired electron and 49% of the atoms' spin on one Cu, it has 4 O at 1.88 to 2.06 Å, and one Hg atom has moved 0.8 Å away from it. At a charge of +1, it has 4 O at 1.88 to 2.12 Å.", "By these energies the crystal can't form from O₂ at 1000 K and 1 bar (−1.10 eV for O), so the growth that needs the least of that gas is taken, whether or not it is the best. From its element at 0 K, whatever else that would form, it costs 1.52 eV less.", "At a charge of +1 the defect can capture a hole from the valence-band top, which frees 0.89 eV. The atoms then move, and give 0.29 eV to phonons, so the emission peaks at 0.61 eV. By the forces that set off that motion, the phonons' mean energy is 11 meV, and so the Huang–Rhys factor is 27. That makes the band 0.13 eV wide at half its height in the cold, and 0.29 eV at 300 K. The two states' parabolas cross 0.32 eV up, which is the classical barrier to capture without light. Any error in HSE06's gap passes into these energies. The atoms' path between the two charges isn't known, so the phonons' energy, the Huang–Rhys factor and the barrier can't be trusted. This isn't the light of a transition within Cu's own d or f shells, which wasn't calculated. In our tests in GaN, this method's emission peaks were 0.15 to 0.9 eV too low.", "These further numbers aren't settled. With a calculated band mass of 3.9 free-electron masses, a hydrogen-like model would bind the electron at a charge of 0 by roughly 0.22 eV, though it doesn't hold for so tight an orbit.", "These numbers aren't settled, and are only for information. With the Fermi level at the valence-band top, the formation energy came out at 2.17 eV or less at a charge of 0. A bound isn't a run's energy, but that of the next charge with a weakly bound carrier added.", "With the Fermi level at the valence-band top, the formation energy is 1.25 eV at a charge of +3. By these runs that charge is never stable, and in a larger cell the defect may not keep it.", "With the Fermi level less than 0.08 eV above the valence-band top its energy is below zero, so it would form until it had pushed the Fermi level back.", "The remaining notes are on the crystal's structure and ground state.", "Learned potentials relaxed some other structures of this formula and put them higher, and DFT didn't calculate them, so one may still be lower.", "In r²SCAN, a gap as narrow as this crystal's is often half the real one, or less."]}, "run_times": {"this_property": ["Our DFT code, r²SCAN single point (14 atoms, 4×4×4 k-mesh): 6 s on 4 vCPUs (Intel Xeon).", "Our DFT code, HSE06 single point with band energies (14 atoms, 5×5×5 k-mesh, bands at 1 k-point): 1.8 min on 16 vCPUs (Intel Xeon).", "Our DFT code, r²SCAN single point with band energies (14 atoms, 5×5×5 k-mesh, bands at 4 k-points): 6 s on 4 vCPUs (Intel Xeon).", "Our DFT code, r²SCAN DFPT permittivity and Born charges with their ground state (14 atoms, 4×4×4 k-mesh): 4.7 min on 16 vCPUs (Intel Xeon).", "Our DFT code, r²SCAN DFPT Γ-point phonons with their ground state (14 atoms, 4×4×4 k-mesh): 16 min on 16 vCPUs (Intel Xeon).", "pydefect, finite-size charge corrections, 13 runs: 2 s each on 4 vCPUs (Intel Xeon), summing to 26 s.", "Our DFT code, r²SCAN single point, 4 runs (1 k-point): from 44 s (85 atoms, charged cell) to 2.7 min (85 atoms, spin-polarised, charged cell) on 4 vCPUs (Intel Xeon), summing to 6.3 min.", "Its runs, timed or not, include those on the perfect crystal, and any on an element, but not those behind its hull of competing phases."]}}